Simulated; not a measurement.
{"formula": "NiTi2O2(PO4)2", "space_group": "P2_1/c", "property": "magnetic ground state among collinear orders", "method": {"name": "r²SCAN+U (U = 2.4 eV on Ni and 1.4 eV on Ti)", "program": "dft", "known_error": "On oxides and halides with a U in our tests, it told rightly whether a magnet has a net moment or is an antiferromagnet in 158 of 184, missed measured ordered moments by 0.3 μB on average, and gave an order to 10 of 11 that really have none. Its competing phases and elements may have used any of our builds. Put on one zero, their energies agreed within 0.13 meV per atom in nine of ten, but about one magnetic run in fifty ended in another state."}, "notes": ["The moments are spins alone, and a site's is that within a sphere whose radius is about 0.4 of its atom's shortest bond.", "A crystal with this formula and space group has been made, but this one began from another, predicted structure, and needn't have the same arrangement of atoms.", "In our tests on oxides of divalent Mn or Ni, the gap in r²SCAN with a U was mostly too narrow, by up to 1.8 eV."], "caution": "Some of these results are doubtful; see the notes after them.", "values": {"magnetic_order": "ferromagnetic", "kind_of_order_is_decided_in_this_method": false, "net_moment_μB_per_formula_unit": 2.0, "magnetisation_T": 0.13, "site_moments_μB": {"Ni": 1.71}, "list_of_orders": [{"order": "spins opposed in half of the Ni–Ni pairs at 5.17 Å, all at 6.46 Å and none at 7.33 Å", "energy_meV_per_magnetic_atom": -0.1}, {"order": "spins opposed in half of the Ni–Ni pairs at 5.17 Å, none at 6.46 Å and none at 7.33 Å", "energy_meV_per_magnetic_atom": -0.1}, {"order": "spins opposed in half of the Ni–Ni pairs at 5.17 Å, none at 6.46 Å and all at 7.33 Å", "energy_meV_per_magnetic_atom": 0.0}, {"order": "spins opposed in half of the Ni–Ni pairs at 5.17 Å, all at 6.46 Å and all at 7.33 Å", "energy_meV_per_magnetic_atom": 0.0}, {"order": "parallel spins", "energy_meV_per_magnetic_atom": 0}, {"order": "spins opposed in all of the Ni–Ni pairs at 5.17 Å, all at 6.46 Å and none at 7.33 Å", "energy_meV_per_magnetic_atom": 0.1}]}, "structure": {"cell": {"a": 6.464, "b": 7.334, "c": 7.293, "beta": 90.91}, "sites": [["Ni", "2a", 0, 0, 0], ["Ti", "4e", 0.2612, 0.2234, 0.3421], ["P", "4e", 0.2458, 0.6258, 0.1289], ["O", "4e", 0.0616, 0.743, 0.6263], ["O", "4e", 0.2239, 0.0016, 0.7965], ["O", "4e", 0.2249, 0.1623, 0.1119], ["O", "4e", 0.2474, 0.5119, 0.9528], ["O", "4e", 0.4446, 0.7374, 0.1434]], "relaxed_in": "r²SCAN+U (U = 2.4 eV on Ni and 1.4 eV on Ti)", "starting_structure": "a calculated one from the Alexandria database"}, "ground_state": {"method": "r²SCAN+U", "program": "dft", "energy_above_hull_meV_per_atom": 0}, "notes_on_the_results": {"notes": ["By their coarse meshes of k-points, the list's energies can be several meV off.", "The lowest orders that were compared lie within 1 meV per magnetic atom of each other, so in this method the crystal would order only below about 10 K, if at all, unless other pairs of spins couple more strongly.", "The magnetic order is undecided, since the lowest states are too close to rank with confidence. One of them has opposed spins and no net moment, and the values are for another.", "This is the lowest state found from 11 collinear starts. The list's distances and energies, per Ni, are from rougher runs with fewer k-points, on the structure relaxed from parallel spins. The differences below zero are too small for those runs to tell, and the lowest had no final run. The gap depends on the order: in r²SCAN+U and on the same k-points, another state, with opposed spins and no net moment, has a gap that is 0.08 eV wider. The list leaves out further states, from 0.0 up."]}}